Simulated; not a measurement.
{"material": "amorphous SiO₂/largely crystalline HfO₂ with an oxide layer of 75% Eu and 25% Rb", "family": "dipole layers between amorphous silica and largely crystalline hafnia", "design": {"dopant": "Rb", "codopant": "Eu", "share": 75}, "added_cations_1e14_per_cm2": {"Eu": 5.44, "Rb": 1.81}, "method": "Learned potentials made this structure. NEP89 quenched the two films, and PET-MAD relaxed them, and then, with every mass set to 25 u, melted the middle of the stack at 5000 K, held it at 3200 K for 4.5 ps, cooled it to 1400 K in 9 ps and then to 100 K, and relaxed it. r²SCAN in VASP at 420 eV (PAW, Γ point, dipole correction) then relaxed it for up to 12 steps, towards 0.12 eV/Å. Atoms tagged 0 stayed where the potentials put them, and those tagged 2 moved as one body. A threshold shift is the vacuum step of a blank, which is the same stack with a layer of HfO₂, less this stack's. The learned potential is poor for open 4f shells, so it melted Y in place of Eu, and only the DFT relaxation tells the two apart. There Eu is trivalent, with its 4f electrons held in the core, so their levels are left out of the gap. Our DFT code has no PAW file of Eu, Gd or Yb with 4f in the core, so VASP calculated these cells. The undoped ones are our DFT code's.", "check_against_measurements": "This method missed its check: for six elements, differences between mean shifts were 0.32 V off, where 0.25 was allowed and predicting no change gives 0.44. That supports a large change's direction, and not its size. The other quantities are unchecked. No measured shift was compared for Eu. No measured shift was compared for Rb.", "limits": "There is no silicon channel, gate metal or fixed charge, and the layer was put at the interface by hand. The potentials have no explicit long-range electrostatics. PET-MAD's energies favour large dipoles more than r²SCAN's do, so it probably exaggerates differences between layers. The slab's free faces can set its gap. The melt's height is fixed by an assumed volume for each oxide, which the added thickness mostly repeats.", "note": "This is one small glass. Its step scatters from glass to glass by 0.6 to 1.2 V, depending on the layer, so only the mean of many is a prediction. A state's shares are of its weight inside VASP's PAW spheres, and another division would give other shares.", "zero_of_the_shifts": "The blank only adds HfO₂ to HfO₂, which should shift nothing, yet its vacuum step lies 0.26 ± 0.05 V from that of the stack with no layer, for an unknown cause. So the zero of these shifts is unsure by about that much, and those from the blank were mostly more negative than the measured ones.", "threshold_shift_of_all_cells_V": {"mean": -0.809, "standard_error": 0.083, "cells": 127, "mean_from_the_stack_with_no_layer": -0.547}, "r2SCAN": {"vacuum_step_hafnia_less_silica_eV": -1.142, "slab_gap_eV": 4.54, "highest_filled_state_shares": {"Si": 0.0, "O": 0.95, "Hf": 0.05, "Eu": 0.0, "Rb": 0.0}, "lowest_empty_state_shares": {"Si": 0.0, "O": 0.14, "Hf": 0.86, "Eu": 0.0, "Rb": 0.0}, "threshold_shift_V": -0.775, "largest_force_left_eV_per_angstrom": 0.172, "dopants": {"Eu": {"effective_coordination_number": 5.0, "oxygen_bond_angstrom": 2.259, "share_of_its_oxygens_on_Si": 0.46, "share_of_its_oxygens_on_Hf": 0.54}, "Rb": {"effective_coordination_number": 6.6, "oxygen_bond_angstrom": 3.13, "share_of_its_oxygens_on_Si": 0.35, "share_of_its_oxygens_on_Hf": 0.71}}, "Si_O_Si_bridges": 43, "oxygens_on_one_Si": 10, "O_O_bonds": 0}, "structure_from_the_learned_potentials": {"cell_angstrom": [10.5, 10.5, 29.0], "elements": "Si Si O O Si O Si O O O O O Si O O O Si O O O O Si O O Si O O O O O Si O O O O O O Si O O Si O O O Si O O O O O O Si O Si O O O Si O Si Si O Si Si Si Si Si O Si O Si O O O O Hf O Hf O O Hf O O Hf Hf Hf O Hf Hf O Hf O O O O O O O O Hf Hf O O O Hf Hf O Hf O O O O O Hf O O Hf Hf O O O Hf O O O O O Hf O O O Hf Hf O O O O Hf Hf Hf O O O O O Eu O Eu Eu Rb Eu O Rb Eu O O O O O O Eu O", "tags": "111011001010100101001111001110011000111011100111001000000111101000000110222122221111121121111222212122212212221121122211112111211122212211212121111111111111111111", "positions_angstrom": [[7.296, 9.276, 12.385], [9.071, 6.735, 11.607], [9.431, 7.491, 10.058], [8.092, 8.083, 7.645], [0.062, 2.217, 8.837], [10.197, 6.168, 12.553], [3.524, 4.917, 7.67], [3.116, 3.634, 6.726], [1.688, 9.293, 9.914], [4.098, 6.416, 5.179], [3.952, 2.856, 11.166], [0.769, 2.7, 5.75], [2.019, 7.868, 14.504], [2.774, 8.664, 6.149], [2.64, 6.227, 7.312], [7.671, 1.677, 9.628], [5.498, 5.743, 5.811], [0.083, 2.955, 10.312], [1.29, 6.825, 5.223], [4.812, 10.078, 5.743], [4.056, 8.278, 9.874], [4.336, 4.287, 10.515], [8.36, 8.017, 12.364], [3.763, 0.247, 10.75], [6.309, 0.128, 5.937], [5.06, 5.32, 7.317], [4.707, 7.59, 12.347], [3.843, 5.331, 11.624], [3.436, 4.567, 9.221], [6.863, 2.955, 7.38], [2.055, 2.389, 6.706], [5.16, 1.828, 9.158], [2.486, 6.522, 13.534], [10.346, 6.828, 7.564], [1.585, 2.335, 8.264], [8.13, 5.674, 8.658], [0.321, 0.812, 11.954], [7.624, 1.451, 11.234], [6.061, 1.466, 11.662], [6.619, 6.899, 5.755], [10.316, 2.357, 11.8], [10.107, 0.697, 9.02], [6.134, 6.866, 10.026], [3.594, 10.123, 8.178], [2.75, 7.057, 5.918], [8.013, 5.562, 11.24], [5.955, 4.346, 10.123], [8.223, 10.48, 11.702], [6.418, 1.572, 5.178], [9.166, 7.465, 5.323], [8.653, 2.444, 11.999], [3.431, 10.082, 6.571], [10.021, 4.987, 5.812], [7.791, 7.989, 6.038], [2.642, 0.963, 6.208], [6.151, 4.342, 5.204], [6.517, 0.387, 7.522], [4.039, 6.235, 12.941], [1.562, 9.1, 13.618], [3.198, 9.633, 9.66], [4.728, 1.527, 10.692], [9.66, 3.036, 7.733], [7.046, 5.544, 9.931], [9.029, 7.041, 8.484], [10.364, 6.546, 5.953], [6.956, 3.012, 5.747], [6.589, 1.735, 8.407], [8.534, 3.008, 5.35], [9.867, 3.431, 6.158], [0.269, 0.571, 15.768], [5.252, 7.935, 10.849], [7.341, 9.453, 5.484], [6.062, 7.482, 23.816], [8.454, 9.231, 21.809], [3.254, 0.481, 23.764], [5.75, 7.713, 18.481], [5.733, 2.232, 22.005], [9.871, 0.478, 22.294], [6.061, 0.482, 23.816], [3.205, 9.232, 21.807], [0.937, 7.507, 17.653], [3.42, 0.939, 14.833], [1.942, 4.03, 19.308], [2.864, 2.271, 19.704], [1.02, 4.039, 17.266], [7.206, 9.231, 23.394], [2.286, 5.862, 17.518], [8.786, 2.404, 19.568], [4.62, 7.482, 22.29], [4.795, 5.844, 18.301], [2.944, 9.297, 19.593], [1.785, 0.557, 19.611], [3.392, 8.043, 15.339], [5.733, 5.731, 22.004], [3.204, 2.232, 21.807], [0.812, 0.478, 23.82], [3.204, 5.735, 21.807], [4.294, 2.169, 18.292], [8.502, 3.982, 23.768], [8.97, 5.709, 19.591], [1.957, 5.728, 23.394], [6.061, 3.982, 23.818], [0.482, 9.23, 22.006], [6.95, 1.855, 18.986], [7.207, 5.731, 23.395], [1.957, 2.229, 23.394], [9.868, 9.079, 17.946], [7.206, 2.23, 23.395], [0.812, 3.979, 23.822], [3.252, 3.981, 23.763], [7.544, 7.096, 19.116], [4.425, 7.547, 20.151], [8.454, 2.232, 21.81], [5.575, 0.493, 18.502], [4.402, 9.284, 18.172], [3.254, 7.482, 23.766], [9.87, 7.479, 22.295], [4.621, 3.982, 22.29], [4.345, 0.459, 20.18], [9.846, 3.976, 20.275], [5.154, 3.792, 16.399], [3.145, 5.749, 19.578], [0.482, 5.729, 22.008], [7.858, 4.237, 18.781], [1.882, 9.338, 17.716], [9.807, 7.513, 20.241], [0.481, 2.23, 22.01], [3.759, 2.321, 16.246], [4.355, 4.002, 20.198], [5.804, 7.64, 16.492], [0.814, 7.479, 23.819], [1.958, 9.228, 23.394], [9.87, 3.979, 22.295], [10.283, 4.328, 15.767], [8.503, 7.482, 23.769], [8.503, 0.48, 23.767], [1.946, 7.467, 19.499], [8.715, 9.073, 19.598], [4.621, 0.483, 22.292], [0.575, 0.459, 17.682], [5.732, 9.232, 22.004], [9.439, 0.45, 20.04], [8.454, 5.733, 21.81], [6.909, 9.516, 18.851], [10.022, 2.294, 18.01], [1.414, 0.709, 13.984], [4.917, 5.617, 14.087], [0.834, 4.929, 14.042], [4.163, 5.82, 16.091], [8.33, 6.957, 15.331], [10.29, 9.765, 10.505], [0.579, 3.026, 13.053], [8.261, 2.209, 15.53], [5.799, 3.84, 18.512], [5.492, 0.779, 16.512], [10.243, 5.86, 18.057], [6.236, 9.165, 11.163], [6.692, 9.514, 13.835], [2.002, 2.102, 17.41], [0.888, 7.249, 15.527], [5.016, 9.506, 15.322], [2.492, 3.969, 15.675]]}, "structure_after_r2SCAN": {"cell_angstrom": [10.5, 10.5, 29.0], "elements": "Si Si O O Si O Si O O O O O Si O O O Si O O O O Si O O Si O O O O O Si O O O O O O Si O O Si O O O Si O O O O O O Si O Si O O O Si O Si Si O Si Si Si Si Si O Si O Si O O O O Hf O Hf O O Hf O O Hf Hf Hf O Hf Hf O Hf O O O O O O O O Hf Hf O O O Hf Hf O Hf O O O O O Hf O O Hf Hf O O O Hf O O O O O Hf O O O Hf Hf O O O O Hf Hf Hf O O O O O Eu O Eu Eu Rb Eu O Rb Eu O O O O O O Eu O", "tags": "111011001010100101001111001110011000111011100111001000000111101000000110222122221111121121111222212122212212221121122211112111211122212211212121111111111111111111", "positions_angstrom": [[7.367, 9.448, 12.235], [9.099, 6.858, 11.548], [9.461, 7.522, 10.01], [8.092, 8.083, 7.645], [0.07, 2.26, 8.855], [10.291, 6.411, 12.47], [3.524, 4.917, 7.67], [3.116, 3.634, 6.726], [1.779, 9.294, 9.992], [4.098, 6.416, 5.179], [3.957, 2.924, 11.2], [0.769, 2.7, 5.75], [2.247, 8.307, 14.33], [2.774, 8.664, 6.149], [2.64, 6.227, 7.312], [7.685, 1.76, 9.603], [5.498, 5.743, 5.811], [0.092, 3.128, 10.254], [1.29, 6.825, 5.223], [4.812, 10.078, 5.743], [4.163, 8.33, 9.762], [4.312, 4.364, 10.534], [8.446, 8.202, 12.251], [3.848, 0.281, 10.762], [6.309, 0.128, 5.937], [5.06, 5.32, 7.317], [4.954, 7.722, 12.158], [3.748, 5.47, 11.553], [3.432, 4.551, 9.212], [6.863, 2.955, 7.38], [2.055, 2.389, 6.706], [5.166, 1.882, 9.162], [2.675, 6.961, 13.372], [10.346, 6.828, 7.564], [1.585, 2.335, 8.264], [8.13, 5.674, 8.658], [0.373, 1.082, 11.967], [7.664, 1.623, 11.214], [6.102, 1.589, 11.656], [6.619, 6.899, 5.755], [10.327, 2.596, 11.763], [10.138, 0.75, 9.148], [6.247, 6.953, 9.865], [3.594, 10.123, 8.178], [2.75, 7.057, 5.918], [8.018, 5.682, 11.268], [5.939, 4.44, 10.196], [8.306, 10.691, 11.7], [6.418, 1.572, 5.178], [9.166, 7.465, 5.323], [8.663, 2.67, 11.947], [3.431, 10.082, 6.571], [10.021, 4.987, 5.812], [7.791, 7.989, 6.038], [2.642, 0.963, 6.208], [6.151, 4.342, 5.204], [6.517, 0.387, 7.522], [4.16, 6.459, 12.766], [1.677, 9.508, 13.458], [3.264, 9.666, 9.674], [4.756, 1.606, 10.706], [9.66, 3.036, 7.733], [7.074, 5.582, 9.936], [9.029, 7.041, 8.484], [10.364, 6.546, 5.953], [6.956, 3.012, 5.747], [6.589, 1.735, 8.407], [8.534, 3.008, 5.35], [9.867, 3.431, 6.158], [0.528, 1.078, 15.784], [5.429, 8.07, 10.659], [7.341, 9.453, 5.484], [6.578, 8.082, 23.564], [8.971, 9.831, 21.556], [3.771, 1.082, 23.511], [6.204, 8.295, 18.263], [6.249, 2.832, 21.753], [10.388, 1.078, 22.042], [6.578, 1.082, 23.564], [3.721, 9.833, 21.554], [1.37, 8.05, 17.537], [3.705, 1.418, 14.748], [2.412, 4.59, 19.132], [3.34, 2.831, 19.482], [1.376, 4.538, 17.154], [7.722, 9.831, 23.141], [2.712, 6.416, 17.367], [9.25, 3.019, 19.358], [5.136, 8.082, 22.037], [5.231, 6.44, 18.133], [3.455, 9.87, 19.375], [2.279, 1.104, 19.502], [3.65, 8.536, 15.091], [6.249, 6.331, 21.752], [3.72, 2.833, 21.555], [1.329, 1.079, 23.567], [3.72, 6.335, 21.555], [4.752, 2.722, 18.078], [9.019, 4.583, 23.516], [9.424, 6.296, 19.397], [2.474, 6.329, 23.142], [6.578, 4.583, 23.566], [0.999, 9.83, 21.754], [7.457, 2.403, 18.73], [7.723, 6.331, 23.142], [2.474, 2.83, 23.142], [10.296, 9.571, 17.75], [7.723, 2.831, 23.142], [1.328, 4.58, 23.57], [3.769, 4.582, 23.51], [8.009, 7.683, 18.888], [4.938, 8.199, 19.92], [8.97, 2.833, 21.558], [6.058, 1.084, 18.25], [4.866, 9.881, 17.869], [3.77, 8.082, 23.513], [10.386, 8.079, 22.042], [5.137, 4.583, 22.038], [4.864, 1.024, 19.94], [10.331, 4.582, 20.052], [5.511, 4.333, 16.186], [3.594, 6.301, 19.364], [0.998, 6.33, 21.755], [8.365, 4.802, 18.581], [2.298, 9.911, 17.592], [10.29, 8.098, 19.999], [0.998, 2.83, 21.757], [4.122, 2.862, 16.079], [4.818, 4.573, 19.978], [6.175, 8.115, 16.291], [1.33, 8.08, 23.567], [2.475, 9.828, 23.141], [10.386, 4.579, 22.043], [10.582, 4.818, 15.71], [9.019, 8.082, 23.516], [9.02, 1.08, 23.514], [2.459, 8.04, 19.327], [9.139, 9.62, 19.364], [5.138, 1.083, 22.039], [0.948, 0.994, 17.688], [6.248, 9.833, 21.751], [9.967, 1.014, 19.665], [8.97, 6.334, 21.557], [7.364, 10.078, 18.568], [10.536, 2.945, 17.867], [1.627, 1.165, 13.955], [5.038, 5.773, 13.862], [1.1, 5.256, 13.906], [4.537, 6.394, 15.901], [8.806, 7.8, 15.261], [10.402, 9.823, 10.708], [0.58, 3.328, 12.99], [8.582, 2.829, 15.384], [6.266, 4.418, 18.265], [5.94, 1.426, 16.285], [10.718, 6.398, 17.905], [6.421, 9.315, 10.914], [6.761, 9.713, 13.662], [2.442, 2.594, 17.334], [1.197, 7.738, 15.447], [5.252, 10.052, 15.262], [2.77, 4.415, 15.548]]}, "run_times": ["melt and quench of 2 cells with the learned potential PET-MAD, 64 runs (162 atoms): 2,958 to 5,435 s each on 4 vCPUs (AMD EPYC, Intel Xeon).", "r²SCAN relaxation in VASP, 127 runs (162 atoms): 1,085 to 6,194 s each on 16 vCPUs (AMD EPYC, Intel Xeon).", "HSE06 single point in VASP, 4 runs (162 atoms): 1,265 to 1,934 s each on 16 vCPUs (AMD EPYC, Intel Xeon)."]}